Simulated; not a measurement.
{"formula": "Cs2Tl3Cl5", "space_group": "C2/m", "property": "relaxed structure and formation energy", "method": {"name": "r²SCAN+rVV10", "program": "our DFT code"}, "notes": ["A learned potential took the relaxation's first steps, and DFT finished it. No distortion of lower symmetry was looked for, except any that an order of spins or orbitals brings, so the crystal may be unstable against one.", "The values with spin–orbit coupling rest on a further run, with no atom moved. All the others leave it out. In our tests on six compounds, our DFT code and VASP differed by 0.01 eV per atom on average in the coupling's effect on the formation energy.", "The hull is built from a list of measured and predicted phases of these elements, in the same method. Most of those were relaxed by a learned potential and then loosely by DFT, which in a few left the potential's cell as it was.", "Without spin–orbit coupling, which lowers free atoms of Tl, Pb, Bi and Po, the cohesive energy is too high.", "A label such as Tl1 counts that element's sites, in the structure's order.", "The formation energy is relative to bcc Cs, hcp Tl and Cl₂ molecules.", "Our list of phases has no other structure of this formula, so none was compared.", "Without spin–orbit coupling, the gap in r²SCAN+rVV10 of a halide of Tl or Pb is typically about 10% too narrow.", "With spin–orbit coupling a gap in r²SCAN+rVV10 is usually too narrow, so it needn't be nearer the real one than the gap without."], "values": {"formation_energy_eV_per_atom": -1.613, "energy_above_hull_meV_per_atom": 52, "cohesive_energy_eV_per_atom": 3.13, "band_gap_eV": 3.11, "gap_is_direct": true, "least_direct_gap_eV": 3.11, "density_g_per_cm3": 4.92, "volume_Å3_per_atom": 35.67, "magnetic_order": "none", "formation_energy_with_spin_orbit_eV_per_atom": -1.561, "band_gap_with_spin_orbit_eV": 2.95, "least_direct_gap_with_spin_orbit_eV": 2.95, "dimensions_of_bonding": 3, "is_polar": false, "nearest_neighbours_Å": {"Tl–Cl": 3.07, "Cs–Cl": 3.47}, "neighbours": {"Cs": "7 Cl (1 at 3.47, 4 at 3.50 and 2 at 3.51 Å)", "Tl1": "6 Cl (2 at 3.19 and 4 at 3.21 Å) [TlCl₆ octahedron, angles 86 to 94°]", "Tl2": "5 Cl at 3.07 to 3.19 Å", "Cl1": "2 Tl at 3.07 Å (180° apart) and 4 Cs at 3.50 Å", "Cl2": "4 Tl (2 at 3.08 and 2 at 3.19 Å) and 2 Cs at 3.50 Å", "Cl3": "3 Tl (1 at 3.12 and 2 at 3.21 Å) and 3 Cs (1 at 3.47 and 2 at 3.51 Å)"}, "lowest_mixture_of_other_formulas": [{"formula": "TlCl", "space_group": "Pm-3m", "share_of_atoms": 0.6, "formation_energy_eV_per_atom": -1.214, "structure_is_from": "the Materials Project"}, {"formula": "CsCl", "space_group": "Pm-3m", "share_of_atoms": 0.4, "formation_energy_eV_per_atom": -2.341, "structure_is_from": "the Materials Project"}], "energy_above_that_mixture_meV_per_atom": 52}, "structure": {"cell": {"a": 16.777, "b": 4.461, "c": 11.857, "beta": 126.5}, "sites": [["Cs", "4i", 0.1674, 0, 0.7657], ["Tl", "2a", 0, 0, 0], ["Tl", "4i", 0.3875, 0, 0.6307], ["Cl", "2d", 0, 0.5, 0.5], ["Cl", "4i", 0.2067, 0, 0.3051], ["Cl", "4i", 0.4036, 0, 0.0802]], "relaxed_in": "r²SCAN+rVV10", "before_relaxation": {"source": "a calculated one from the Alexandria database", "space_group": "C2/m", "cell": {"a": 16.82, "b": 4.695, "c": 12.087, "beta": 125.73}, "sites": [["Cs", "4i", 0.1702, 0, 0.7666], ["Tl", "2a", 0, 0, 0], ["Tl", "4i", 0.3867, 0, 0.6293], ["Cl", "2d", 0, 0.5, 0.5], ["Cl", "4i", 0.2025, 0, 0.3039], ["Cl", "4i", 0.4064, 0, 0.0862]]}}, "notes_on_the_results": {"notes": ["Through its 6 Cl, Tl1 shares edges with 6 Tl, and corners with 2 Tl (Tl–Cl–Tl 169°). Through its 5 Cl, Tl2 shares edges with 4 Tl, and corners with 4 Tl (Tl–Cl–Tl 93 to 180°). That count leaves out Cs.", "The relaxed crystal is itself among the listed phases, one from Alexandria.", "No moments survive from a start with parallel spins.", "The band gap is direct, at the zone-boundary point k = (0.5, 0.5, 0). Here k is in the reciprocal axes of the conventional cell."], "on_the_method": {"known_error": "On compounds with a large volume per atom in our tests, it missed measured formation enthalpies by 0.06 eV per atom and volumes by 1.7% on average. Its competing phases and elements may have used any of our builds. Put on one zero, their energies agreed within 0.13 meV per atom in nine of ten, but about one magnetic run in fifty ended in another state."}}, "run_times": {"relaxation_and_ground_state": ["The learned potential PET-MAD, first guess at the structure, which DFT may not use (10 atoms): 13 s on 4 vCPUs (Intel Xeon).", "Our DFT code, r²SCAN+rVV10 single point, 2 runs (10 atoms): 9 s (24 k-points) and 43 s (30 k-points, spin-polarised) on 4 vCPUs.", "Our DFT code, r²SCAN+rVV10 relaxation (10 atoms, 30 k-points, 7 steps): 9 s on 16 vCPUs (Intel Xeon).", "Our DFT code, r²SCAN+rVV10 relaxation (10 atoms, 120 k-points, 2 steps): 3 s on one H100 GPU.", "Our DFT code, r²SCAN+rVV10 single point with band energies, 2 runs (10 atoms, 30 k-points): 18 s (bands at 66 k-points) and 49 s (bands at 38 k-points) on 4 vCPUs (Intel Xeon).", "Our DFT code, r²SCAN+rVV10+SOC single point with band energies (10 atoms, 24 k-points, bands at 12 k-points): 24 s on 4 vCPUs (Intel Xeon).", "Our DFT code, r²SCAN+rVV10+SOC single point with band energies (10 atoms, 24 k-points, with a search for the band edges over many further k-points): 3 s on one H100 GPU.", "Together these used 13 vCPU-minutes and 6 s of an H100."]}}